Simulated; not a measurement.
{"formula": "YVGe", "space_group": "P4/nmm", "property": "plasma frequency and Fermi velocity", "method": {"name": "r²SCAN", "program": "The DFT code and BoltzTraP2 26.3.1", "known_error": "In our tests on 28 metals, its plasma frequencies missed the measured ones by 13% in the median and were mostly too high, most of all in the magnets Fe and FeSn, at 1.7 and 2.6 times the measured."}, "notes": ["BoltzTraP2 interpolated the bands from 175 irreducible k-points. The sums over the Fermi surface are at 300 K, without spin–orbit coupling. The plasma frequency is Drude's, unscreened. All electrons are taken to have one mean free path λ, which isn't calculated. Correlations that make electrons heavier are left out.", "These are the figures of the magnetic order that is given, and can change much with that order.", "The remaining notes are on the crystal's structure and ground state.", "r²SCAN can give a metal moments that are too large, or that the real one lacks, and can choose the wrong order."], "structure": {"origin_choice": 2, "cell": {"a": 3.885, "c": 7.727}, "sites": [["Y", "2c", 0.25, 0.25, 0.3476], ["V", "2a", 0.75, 0.25, 0], ["Ge", "2c", 0.25, 0.25, 0.7765]], "relaxed_in": "r²SCAN", "starting_structure": "a calculated one from the Alexandria database"}, "values": {"plasma_frequency_eV": 3.07, "rms_fermi_velocity_1e5_m_per_s": 4.24, "resistivity_times_mean_free_path_1e-16_ohm_m2": 22.7, "lowest_plasma_frequency_eV": 1.75, "highest_plasma_frequency_eV": 3.55, "resistivity_times_mean_free_path_along_best_axis_1e-16_ohm_m2": 17.2, "resistivity_times_mean_free_path_along_worst_axis_1e-16_ohm_m2": 61.9, "spin_polarisation_of_current_percent": 32}, "ground_state": {"method": "r²SCAN", "program": "dft", "energy_above_hull_meV_per_atom": 69, "magnetic_order": "ferromagnetic"}, "notes_on_the_results": {"notes": ["The plasma frequency is 3.55 eV in the ab plane and 1.75 along c, with a root mean square of 3.07.", "The resistivity times λ is 17.2 × 10⁻¹⁶ Ω m² in the ab plane and 61.9 along c, with a harmonic mean of 22.7.", "The mean plasma frequency is 2.50 eV for the majority spin and 1.78 eV for the minority spin, which add in squares. In these sums the two spins have 0.27 and 0.12 states per eV and atom, with root-mean-square velocities of 4.14 and 4.48 × 10⁵ m/s. With one relaxation time, the current's spin polarisation is 32%, in favour of the majority spin."]}, "run_times": {"this_property": ["r²SCAN single point with band energies (6 atoms, 784 k-points, bands at 72 k-points, spin-polarised): 26 s on 4 vCPUs (AMD EPYC).", "r²SCAN single point with band energies, 2 runs (6 atoms, 784 k-points, spin-polarised): 12 s (bands at 175 k-points) and 13 s (bands at 320 k-points) on 16 vCPUs (AMD EPYC).", "BoltzTraP2, band interpolation and Boltzmann transport, 2 runs (6 atoms, 11 bands): 4 s (72 irreducible k-points) and 6 s (175 irreducible k-points) on 4 vCPUs (Intel Xeon).", "Together these used 9.1 vCPU-minutes."]}}